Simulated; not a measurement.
{"material": "amorphous Ta₅₀Zr₃₀Te₂₀ oxide", "family": "optical oxide films and glasses", "design": {"base": "Ta", "second": "Zr", "second_percent": 30, "third": "Te", "third_percent": 20, "fourth": null, "fourth_percent": 0}, "nominal_atomic_percent": {"O": 69.23, "Ta": 15.38, "Te": 6.15, "Zr": 9.23}, "method": "One cell of this glass, which learned potentials quenched from the melt and DFT then relaxed. One cell's values scatter about the glass's. Springs kept the hot anions from pairing. So fast a quench leaves more disorder than a real glass has, and the composition may really crystallise or unmix. VASP then calculated the cells in r²SCAN+rVV10 at one k-point, without spin. A cell counts as relaxed if no force is over 0.15 eV/Å. A learned potential proposes how the ions follow a strain or a field, and directions in which it slides are pinned. That can leave one cell's modulus a fifth too high. The moduli are Voigt's averages, an upper bound. Neighbours are counted within 1.32 times the cation's usual distance to its three nearest anions, and their means are over the cations. The mean bond length averages each kind of bond's median. The formation energy is from the elements' crystals and molecules, whose runs had their own cutoff and k-meshes, with no correction. The electrons' responses are plain r²SCAN's. The spectrum is of independent electrons on a finer mesh, with the empty bands raised by HSE06's shift. Tauc's line is fitted where α is 30,000 to 200,000 per cm, and no gap is given where it ends well below the cells' lowest transitions. The index is at 633 nm, from ε∞ in a finite field, with that spectrum's dispersion.", "check_against_measurements": {"summary": "Against measurements on dense films and bulk glasses of oxides and oxynitrides, this method's mean error, and its root-mean-square error in a change, were: density 1% low and 5% (45 cases); Young's modulus 18% low and 21% (29 cases); index 1% high and 3% (34 cases); dielectric constant κ 3% low and 37% (76 cases); Tauc gap 13% low and 23% (31 cases, and 1 with no value). Over amorphous materials of all sorts, they were 1% high and 2% for 50 bond lengths, and 1% high and 13% for 53 coordination numbers. No formation energy or thermal conductivity was compared.", "properties": {"density": {"bar": "met", "least_change_taken_as_resolved": "12%"}, "Young's modulus": {"bar": "missed, with an error in a change of 21% (23% among films), against a bar of 11% and 64% for predicting no change", "least_change_taken_as_resolved": "26%"}, "refractive index": {"bar": "missed, with an error in a change of 4.1% among films, against a bar of 3.5% and 19% for predicting no change", "least_change_taken_as_resolved": "7%"}, "dielectric constant κ": {"bar": "missed, with an error in a change of 37% (45% among films), against a bar of 15% and 90% for predicting no change", "least_change_taken_as_resolved": "57%"}, "Tauc gap": {"bar": "missed, with an error in a change of 23%, against a bar of 9% and 39% for predicting no change", "least_change_taken_as_resolved": "26%"}, "mean bond length": {"bar": "missed, with an error in a change of 2.7% among films, against a bar of 2% and 22% for predicting no change", "least_change_taken_as_resolved": "4%"}, "mean coordination number": {"bar": "missed, with an error in a change of 13% (15% among films), against a bar of 10% and 69% for predicting no change", "least_change_taken_as_resolved": "17%"}}}, "known_limit": "In the comparison with measurements, five of nine films with much La or Zr had a calculated κ of 1.6 to 1.8 times the measured one, though two of LaLuO₃ had a third too little. So a rise in κ that comes from adding either may not be real.", "atoms_in_the_cell": {"O": 72, "Ta": 16, "Te": 6, "Zr": 10}, "density_g_per_cm3": 6.705, "youngs_modulus_gpa": 102.831, "mean_coordination": 5.812, "mean_bond_length_angstrom": 2.032, "formation_energy_ev_per_atom": -2.881, "static_dielectric_constant": 23.152, "refractive_index": 2.163, "tauc_gap_ev": 4.292, "bulk_modulus_gpa": 79.675, "shear_modulus_gpa": 40.015, "electronic_dielectric_constant": 4.476, "hse06_gap_between_levels_at_gamma_ev": 4.426, "failures": [], "structure_from_the_learned_potential": {"cubic_cell_side_angstrom": 11.31, "positions_angstrom": {"O": [[7.024, 2.288, 2.492], [7.27, 10.65, 2.521], [3.726, 2.802, 9.369], [2.545, 9.314, 9.969], [8.503, 11.165, 8.253], [1.036, 2.695, 8.923], [7.362, 0.729, 4.553], [7.291, 10.048, 6.096], [2.351, 4.642, 10.315], [4.625, 11.12, 3.282], [10.906, 9.551, 5.353], [9.906, 4.349, 5.549], [0.94, 2.518, 6.038], [4.035, 8.19, 2.386], [10.257, 9.226, 2.73], [5.41, 9.793, 8.183], [2.934, 1.757, 2.125], [6.203, 8.674, 0.692], [3.104, 1.205, 7.166], [9.79, 0.297, 4.103], [6.059, 6.053, 1.088], [1.231, 4.906, 4.954], [4.675, 10.736, 5.763], [9.751, 7.177, 0.866], [9.866, 2.254, 2.319], [11.089, 9.083, 8.27], [10.123, 4.975, 10.986], [0.788, 3.112, 0.493], [2.839, 6.705, 8.774], [9.988, 7.265, 4.827], [1.566, 8.167, 6.409], [0.081, 6.277, 6.857], [0.564, 0.237, 2.12], [8.883, 5.632, 3.278], [2.467, 4.432, 2.44], [0.379, 6.935, 2.753], [8.968, 7.952, 7.194], [1.403, 11.268, 8.233], [6.918, 10.797, 10.794], [1.964, 4.694, 7.376], [10.356, 4.232, 8.702], [6.976, 4.18, 5.567], [6.33, 6.83, 6.5], [10.367, 11.215, 10.485], [4.96, 3.619, 1.621], [8.86, 0.445, 1.011], [1.526, 0.004, 4.732], [7.581, 2.443, 9.208], [2.332, 6.871, 0.884], [5.22, 4.015, 7.284], [0.373, 8.377, 10.818], [4.088, 0.176, 9.371], [3.985, 10.575, 0.586], [2.689, 6.842, 4.352], [9.728, 2.455, 10.555], [0.635, 6.172, 9.96], [3.981, 4.103, 4.831], [4.368, 7.742, 10.636], [10.689, 0.477, 6.676], [5.724, 5.956, 3.898], [1.614, 0.676, 10.768], [7.941, 8.057, 2.456], [7.898, 4.614, 8.168], [7.904, 5.894, 10.348], [6.107, 1.37, 7.34], [5.272, 5.434, 9.64], [6.044, 8.761, 4.212], [8.494, 2.238, 6.565], [1.724, 9.398, 2.864], [7.414, 3.625, 0.178], [6.783, 8.15, 9.437], [3.892, 6.135, 6.648]], "Ta": [[5.402, 5.355, 5.659], [2.331, 7.473, 10.366], [2.249, 7.572, 2.665], [6.045, 10.574, 4.406], [7.039, 3.166, 7.332], [8.442, 1.118, 2.79], [2.077, 6.407, 6.146], [2.512, 1.388, 9.248], [6.168, 6.714, 10.567], [4.76, 0.158, 7.47], [11.289, 10.49, 3.654], [9.852, 7.324, 2.755], [8.594, 4.08, 9.941], [0.538, 4.115, 10.194], [10.83, 8.184, 6.649], [1.166, 0.722, 6.414]], "Te": [[2.32, 3.542, 4.209], [8.748, 5.754, 5.199], [7.864, 9.641, 0.984], [6.772, 4.131, 1.873], [3.144, 3.28, 1.031], [10.245, 6.992, 10.377]], "Zr": [[8.45, 0.704, 9.975], [3.035, 11.018, 2.164], [0.047, 4.134, 6.955], [8.704, 0.303, 6.258], [10.877, 1.406, 0.703], [4.952, 9.718, 10.36], [3.66, 4.75, 8.579], [0.606, 10.164, 9.763], [7.037, 8.468, 7.404], [5.886, 7.529, 2.625]]}}, "structure_relaxed_by_dft": {"cubic_cell_side_angstrom": 11.234, "positions_angstrom": {"O": [[7.064, 2.255, 2.46], [7.187, 10.601, 2.378], [3.611, 2.889, 9.638], [2.589, 9.137, 9.959], [8.437, 10.961, 8.158], [1.029, 2.331, 8.934], [7.381, 0.612, 4.457], [7.138, 9.922, 6.017], [2.52, 5.139, 10.183], [4.502, 11.212, 3.155], [10.208, 9.791, 5.569], [9.795, 4.413, 5.361], [1.126, 2.591, 5.97], [4.066, 7.826, 2.289], [10.296, 9.207, 2.868], [5.184, 9.611, 8.053], [2.917, 2.048, 1.853], [6.173, 8.504, 0.631], [3.17, 1.375, 7.34], [9.863, 0.517, 4.061], [6.037, 5.916, 1.032], [1.419, 4.987, 5.19], [4.561, 10.777, 5.658], [9.839, 6.934, 0.976], [9.837, 2.311, 2.159], [10.878, 9.009, 8.339], [10.201, 4.925, 10.709], [0.945, 3.226, 0.188], [2.661, 6.963, 8.226], [9.82, 7.289, 4.871], [1.238, 8.413, 6.222], [0.056, 6.319, 6.849], [0.633, 0.372, 2.252], [8.676, 5.718, 3.312], [2.615, 4.76, 2.614], [0.443, 6.897, 2.96], [8.73, 7.79, 7.24], [1.649, 11.052, 8.311], [6.896, 10.674, 10.688], [1.658, 4.511, 7.911], [10.343, 4.026, 8.503], [6.99, 4.129, 5.459], [6.031, 6.712, 6.411], [10.431, 0.002, 10.347], [5.05, 3.517, 1.74], [8.935, 0.354, 0.974], [1.379, 11.123, 5.078], [7.611, 2.355, 9.045], [2.15, 6.948, 0.921], [5.254, 3.81, 7.203], [0.366, 8.289, 10.843], [4.221, 0.194, 9.396], [4.04, 10.382, 0.609], [2.746, 7.121, 4.61], [9.62, 2.406, 10.49], [0.562, 6.267, 9.633], [4.031, 3.72, 4.72], [4.292, 7.466, 10.472], [10.635, 0.74, 6.971], [5.677, 5.796, 3.83], [1.749, 0.507, 10.987], [7.95, 8.075, 2.428], [7.914, 4.538, 8.035], [7.917, 5.818, 10.288], [6.146, 1.247, 7.254], [5.32, 5.309, 9.445], [5.865, 8.747, 4.09], [8.507, 2.126, 6.366], [1.854, 9.455, 2.901], [7.326, 3.517, 0.055], [6.664, 8.078, 9.345], [3.656, 5.564, 6.522]], "Ta": [[5.276, 5.13, 5.561], [2.264, 7.256, 10.32], [2.288, 7.586, 2.836], [5.897, 10.57, 4.269], [7.102, 3.013, 7.202], [8.469, 1.077, 2.711], [1.976, 6.681, 6.433], [2.601, 1.331, 9.449], [6.138, 6.601, 10.449], [4.701, 0.158, 7.417], [0.073, 10.547, 3.731], [9.837, 7.315, 2.843], [8.592, 4.011, 9.798], [0.72, 4.201, 9.777], [10.524, 8.247, 6.648], [1.17, 0.83, 6.688]], "Te": [[2.26, 3.601, 4.191], [8.53, 5.751, 5.211], [7.808, 9.547, 0.896], [6.866, 4.069, 1.787], [3.264, 3.724, 1.072], [10.129, 6.972, 10.362]], "Zr": [[8.453, 0.628, 9.867], [2.938, 11.188, 1.918], [0.003, 4.129, 6.71], [8.725, 0.106, 6.16], [10.905, 1.535, 0.605], [4.854, 9.52, 10.244], [3.697, 4.665, 8.435], [0.651, 10.006, 9.76], [6.798, 8.363, 7.28], [5.941, 7.384, 2.611]]}}, "run_times": ["melt and quench on the learned potential PET-MAD-S 1.6 (with VASP's single points, to correct its pressure), 6 runs (97 to 104 atoms): 6,930 to 9,003 s each on 4 vCPUs (AMD EPYC).", "r²SCAN+rVV10 relaxation in VASP, 6 runs (97 to 104 atoms): 406 to 1,318 s each on 16 vCPUs (AMD EPYC, Intel Xeon).", "r²SCAN response to a field in VASP, 4 runs (101 to 104 atoms): 1,719 to 2,826 s each on 16 vCPUs (AMD EPYC).", "r²SCAN+rVV10 force constants in VASP, 4 runs (101 to 104 atoms): 612 to 1,186 s each on 16 vCPUs (AMD EPYC, Intel Xeon).", "r²SCAN+rVV10 elastic constants in VASP, 6 runs (97 to 104 atoms): 923 to 1,728 s each on 16 vCPUs (AMD EPYC, Intel Xeon).", "HSE06 levels in VASP, 4 runs (101 to 104 atoms): 278 to 330 s each on 16 vCPUs (AMD EPYC).", "r²SCAN optical spectrum in VASP, 4 runs (101 to 104 atoms): 677 to 971 s each on 16 vCPUs (AMD EPYC, Intel Xeon).", "r²SCAN response to a field in VASP (again, by damped steps, as the Born charges had missed their sum rule) (104 atoms): 8,076 s on 16 vCPUs (AMD EPYC)."]}